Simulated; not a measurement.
{"formula": "TlAuPuTe3", "space_group": "Cmcm", "property": "Bader charges", "method": {"name": "r²SCAN+rVV10, with Bader's analysis of the density", "program": "our DFT code", "known_error": "In our tests on over 100 crystals, our DFT code's and VASP's mean charges of an element differed by 0.01 e in the median, and by about 0.3 e at most, in perchlorates, where our DFT code's match a calculation with all the electrons."}, "notes": ["Sites are numbered by element in the order of the structure's list, and are given only where an element's atoms differ by 0.05 e or more.", "A Bader charge is not an oxidation state: in a salt it's usually smaller, and in an alloy it also counts how the atoms share the space.", "Our own script averages the atoms' charges, and gives any maximum of the density on a bond between two like atoms of a non-metal or metalloid to those atoms.", "The values leave out spin–orbit coupling.", "The remaining notes are on the crystal's structure and ground state.", "A partly filled 5f shell has several states in r²SCAN, and a calculation can end in one that is up to 0.1 eV per atom above the lowest, with another gap and another ranking of the magnetic orders.", "The ground state leaves out spin–orbit coupling, which may narrow or close its gap.", "Without spin–orbit coupling, a narrow gap in r²SCAN+rVV10 of a compound of Sb, Te, Hg or Tl can be too wide as well as too narrow.", "r²SCAN+rVV10 can choose the wrong magnetic order, or give one to a crystal that really has none."], "caution": "The crystal's structure or ground state is in some doubt; see the notes after the results.", "values": {"mean_charges_e": {"Tl": 0.51, "Au": -0.43, "Pu": 1.57, "Te": -0.55}, "charges_of_unlike_sites_e": {"Te1": -0.44, "Te2": -0.61}, "mean_basin_volumes_Å3": {"Tl": 29.8, "Au": 25.0, "Pu": 21.3, "Te": 36.0}}, "structure": {"cell": {"a": 4.327, "b": 15.393, "c": 11.06}, "sites": [["Tl", "4c", 0, 0.2364, 0.25], ["Au", "4c", 0, 0.5303, 0.25], ["Pu", "4a", 0, 0, 0], ["Te", "4c", 0, 0.9148, 0.25], ["Te", "8f", 0, 0.3624, 0.5515]], "relaxed_in": "r²SCAN+rVV10", "starting_structure": "a calculated one from the Alexandria database"}, "ground_state": {"method": "r²SCAN+rVV10", "program": "our DFT code", "energy_above_hull_meV_per_atom": 9, "magnetic_order": "antiferromagnetic"}, "notes_on_the_results": {"notes": ["The remaining notes are on the crystal's structure and ground state.", "The ground state's moments on plutonium are the spins alone, without the orbital moments that spin–orbit coupling brings. The real moments on plutonium, and their order, may be quite different, or they may vanish."]}, "run_times": {"this_property": ["Our DFT code, r²SCAN+rVV10 single point with Bader charges, with its SCF unconverged (24 atoms, 160 k-points, spin-polarised): 11 min on 16 vCPUs (Intel Xeon).", "Our DFT code, r²SCAN+rVV10 single point with Bader charges (24 atoms, 160 k-points, spin-polarised): 18 min on 32 vCPUs (Intel Xeon).", "Together these used 12 vCPU-hours."]}}